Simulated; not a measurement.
{"formula": "CsErMnCl6", "space_group": "P312", "property": "band gap", "method": {"name": "HSE06, without phonons or spin–orbit coupling", "program": "our DFT code", "known_error": "We have no test on such salts of divalent manganese, and in our tests on ten ionic halides without moments, to which it gave 4 to 6 eV, HSE06 was 1.1 to 2.6 eV narrower than the measured band gap."}, "notes": ["The least direct gap is taken within one spin.", "HSE06's band edges were sought on its k-mesh, at points where the ground state's bands lie at or near their edges, and where its own levels pointed to a narrower gap. So a place that symmetry doesn't fix is usually taken from those bands, and is only rough.", "Real 4f levels can lie within the gap, and absorb light below it.", "Excitations within a partly filled d shell can absorb light far below this gap.", "Coordinates of k are in the reciprocal axes of the conventional cell.", "The remaining notes are on the crystal's structure and ground state.", "Er is calculated as trivalent, with its 4f electrons held in the core, so their moment and levels are left out. Its PAW file is pslibrary's, regenerated with an added f projector that was set by agreement with VASP.", "r²SCAN+U+rVV10 can choose the wrong magnetic order, or give one to a crystal that really has none."], "caution": "The crystal's structure or ground state is in some doubt; see the notes after the results.", "structure": {"cell": {"a": 6.681, "c": 7.68}, "sites": [["Cs", "1a", 0, 0, 0], ["Er", "1d", "1/3", "2/3", 0.5], ["Mn", "1f", "2/3", "1/3", 0.5], ["Cl", "6l", 0.3763, 0.0071, 0.3069]], "relaxed_in": "r²SCAN+U+rVV10 (U = 1.7 eV on Mn)", "starting_structure": "a calculated one from the Alexandria database"}, "values": {"band_gap_eV": 5.52, "gap_type": "between opposite spins", "valence_top_at": "near k = (0, 0, 0.1)", "conduction_bottom_at": "M", "least_direct_gap_eV": 5.62, "least_direct_gap_at": "Γ", "sizes_of_the_largest_moments_within_atomic_spheres_μB": {"Mn": 4.51}}, "ground_state": {"method": "r²SCAN+U+rVV10", "program": "our DFT code", "energy_above_hull_meV_per_atom": 37, "band_gap_eV": 4.66, "magnetic_order_without_4f_moments": "ferromagnetic", "kind_of_order_is_decided_in_this_method": false}, "notes_on_the_results": {"notes": ["The valence top is in the majority spin, and the conduction bottom in the other.", "The remaining notes are on the crystal's structure and ground state.", "The magnetic order is undecided, since the lowest states are too close to rank with confidence.", "The gap depends on the order: in r²SCAN+U+rVV10 and on the same k-points, another state, with opposed spins and no net moment, has a gap that is 0.08 eV wider."]}, "run_times": {"this_property": ["Our DFT code, HSE06 single point with band energies (9 atoms, 3×3×3 k-mesh, bands at 7 k-points, spin-polarised): 4.2 min on 16 vCPUs (Intel Xeon)."]}}